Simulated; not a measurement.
{"formula": "RbC4N5", "space_group": "P2_1/c", "property": "spin–orbit splittings at the band edges", "method": {"name": "r²SCAN with spin–orbit coupling", "program": "dft", "known_error": "In our tests on 11 semiconductors with no atom heavier than tellurium, r²SCAN's split-off energies were typically 5% under the measured ones (in Carrier and Wei, arXiv:cond-mat/0403409), while its gaps are usually too narrow, and its spin splittings have had only one test against measurement (Sakano et al., arXiv:1205.3005)."}, "notes": ["The bands, and so the gap, were made self-consistent with spin–orbit coupling, with no atom moved.", "The crystal has an inversion, which with time reversal keeps every level twofold, so no band's spins are split.", "Coordinates of k are in the reciprocal axes of the conventional cell.", "The remaining notes are on the crystal's structure and ground state.", "The gap in r²SCAN is typically 20 to 30% too narrow, by our tests."], "structure": {"cell": {"a": 9.424, "b": 10.64, "c": 7.069, "beta": 102.88}, "sites": [["Rb", "4e", 0.1806, 0.1486, 0.4316], ["C", "4e", 0.1922, 0.5445, 0.4852], ["C", "4e", 0.1938, 0.6764, 0.4755], ["C", "4e", 0.3075, 0.7396, 0.0478], ["C", "4e", 0.4516, 0.7367, 0.6467], ["N", "4e", 0.0765, 0.7458, 0.3923], ["N", "4e", 0.1169, 0.6346, 0.9139], ["N", "4e", 0.192, 0.064, 0.9955], ["N", "4e", 0.2548, 0.6224, 0.0066], ["N", "4e", 0.4297, 0.2182, 0.7711]], "relaxed_in": "r²SCAN", "starting_structure": "a measured one from the Crystallography Open Database"}, "values": {"r²SCAN_gap_without_the_coupling_eV": 4.15, "r²SCAN_gap_with_the_coupling_eV": 4.15, "valence_top_at": "Γ", "conduction_bottom_at": "zone-boundary point k = (0.5, 0, 0)", "valence_spin_splitting_meV": 0, "valence_spin_splitting_coefficient_α_eV_Å": 0, "conduction_spin_splitting_meV": 0, "conduction_spin_splitting_coefficient_α_eV_Å": 0}, "ground_state": {"method": "r²SCAN", "program": "dft", "energy_above_hull_meV_per_atom": 294, "magnetic_order": "none"}, "notes_on_the_results": {"notes": ["Without the coupling, neither edge is a threefold level that lies clear of the other bands, so no split-off energy is given."]}, "run_times": {"this_property": ["r²SCAN+SOC single point with band energies (40 atoms, 20 k-points, with a search for the band edges over many further k-points): 34 s on 16 vCPUs (AMD EPYC)."]}}